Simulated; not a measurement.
{"film": "ZrSi2", "face": "ZrSi₂(021)", "precursor": "ZrF4", "co_reactants": ["SiH2Cl2"], "about": "A calculated cycle of thermal atomic layer deposition (ALD), in growth on one face of the film itself, so it says nothing of nucleation on another material. Its values are calculated, and use a measurement only where they say so. The precursor and the process may never have been tried, and volatility wasn't calculated. * marks an adsorbed species, (g) a gas and (s) a solid. Formulas show which atoms are joined, and no multiple bonds.", "caveat": "In rev-vdW-DF2's tests of this slab with Cl, CO and an adatom, a finer k-mesh than the energies' moved an energy of adsorption by up to 0.02 eV (1.3%), a wider cell (where the site was the same) by 0.03 eV (2.3%), and more held layers by 0.10 eV (7.1%), where the percentages are of those energies' mean size. By rev-vdW-DF2's static energies this ending would take up more Si even at the film's Si-poor limit, so a lone fragment here binds to a face that would probably be partly covered.", "series": ["Thermal ALD on ZrSi₂(021) with SiH2Cl2, in which the metal's precursor changes", "Thermal ALD on ZrSi₂(021) from ZrF4, in which the co-reactant changes", "Thermal ALD from ZrF4 and SiH2Cl2, in which the film or its face changes"], "conditions": "ZrF4 at 10 Pa for 2 s, then SiH2Cl2 at 100 Pa for 10 s, each followed by 5 s in vacuum. Single ZrF4 units are in equilibrium with larger molecules, which are taken to land as such units with no barrier.", "method": {"slab": "The slab was cut from the crystal at rev-vdW-DF2's lattice (a = 3.698, b = 14.789, c = 3.674 Å), and is 8.9 Å thick, with its lowest 56% of atoms held and Si outermost. In rev-vdW-DF2 it had the lowest surface energy, by only 2.8%, of 36 endings of 9 low-index faces that aren't polar, each in its smallest cell, at chemical potentials midway between those of the film's equilibria with its two neighbouring solids.", "dft": "Plane-wave PAW DFT in our DFT code. Each adsorbed fragment and each step was calculated alone on a slab about 11 to 14 Å wide. Learned potentials proposed poses and paths, and rev-vdW-DF2 gave the structures and the adsorbates' harmonic vibrations. r²SCAN+rVV10, optB88-vdW and RPBE are single points on those. optB88-vdW is close kin to rev-vdW-DF2, so their agreement shows little. RPBE has no dispersion, and can leave a molecule unbound on those structures, which acts as a false barrier to its landing, so its kinetics means little for bulky precursors.", "network": "The steps were listed by rule: the loss of each ligand, the scissions of small fragments, chosen transfers of H and of ligands, and the ways to volatile products. A step outside that list may be faster. A metal complex or silane that any of our cycles doses is taken only in the pose in which it lands, even where a step makes it on the face. Some have a form that is lower by 0.2 to about 2 eV, so such a step can be far too slow.", "rates": "Harmonic transition-state theory, on the adsorbates' own modes less a saddle's lowest, with those under 50 cm⁻¹ raised to that, and ideal gases with their full entropy. There's no tunnelling, and equivalent paths count once. Diffusion and a molecule's landing in its adsorbed state are assumed to have no barrier. An atom joins or leaves a solid, with no barrier, as a bare adatom. On a flat face a lone one usually lies well above the solid, so the last ligand may leave more easily at a real step or island. A metal atom can also do so with one of the face's O, as at a kink, and in a further run with one halogen. Either can give etching, which may or may not be real. Where DFT's layers of a compound film's own elements, or of Al or Zn, gather into islands, atoms also pass straight between those and the solids, which can speed etching as well as growth, though a step's values are a lone adatom's. Other atoms first have to leave theirs.", "simulation": "Our own mean-field rate equations, with 15 sites a nm² and nothing fitted to measurements, ran from the clean face for up to 100 cycles. Residues can go on building up for thousands, so even a growth that isn't marked as still changing may later fall, or stop. By-products never return, one with a metal, Si or B but no C or H leaves no faster than its vapour pressure in that functional allows (where it isn't also a reactant, and the calculated solids and 100 Pa of O2 can make it up; RPBE's is often many powers of ten above the others', and can give false etching), and the face keeps its structure. In a cycle, residues stay on top and block the face, and a solid that their chemical potentials favour is only noted. The precursor was also run by itself, on the steps that all its cycles on this face share, and once more with its metal's carbides, nitrides, oxides and phosphides free to grow and one atomic layer of the film within reach. Any carbon of its own can also become graphite, with no barrier, in a third such run, and in no other. In those three its own O, and its N except on a nitride, are crowded as its other fragments are. No other solid has a surface of its own, so the model can miss the growth of an oxide that ends a real window. The cycles ended sooner only where they repeated exactly, or were very slow to integrate. Any others are marked as still changing if their deposit varied by over 5% plus 0.005 atoms a nm² in the last 30, unless they swing. A swing's mean can depend on the time steps. The metal and each calculated compound of the film's two elements can grow, with no barrier to nucleation or to mixing, though a bare metal atom reaches a compound only through its pure solid, and one atomic layer of the earlier film can react in each cycle, or in the whole of a reactant's run by itself. Many windows rest on that depth. Si or B that nothing takes up stays adsorbed, so its dose limits itself by assumption. Bare foreign adatoms that are under 1e-20 a site name no solid, unless the face also holds islands of them, or bare carbon chains.", "crowding": "A fragment's binding weakens as in DFT's layers of it, or of one with the same two or more atoms other than H, and steeply beyond the densest, which a small cell can make too sharp for a large ligand. Any other, and NH3, is raised by the layer's spreading pressure times its van der Waals footprint, and if it's volatile by at most its binding. Any attraction in DFT's layers is left out, unless single atoms gather into islands. A gas with a calculated vapour pressure counts as volatile above 1e-4 Pa, a sharp switch that can itself start or stop the growth. Only this cycle's own layers lend their curves, so another cycle on this face may crowd the same fragment differently. A molecule that may lie on top of the layer takes almost no room, so one that evaporates slowly can pile up past a layer. A metal complex's saddle is raised as its reactants are, and any other by the mean of its two sides. There are no hydrogen bonds between unlike species, so NH3 and H2O are hindered too much. In 5678 of our rev-vdW-DF2 calculations of a fragment or a saddle in a layer of another, made after this rule was chosen, the mean rise was 0.52 eV, and 0.80 eV by this rule, whose mean error was 0.50 eV (77% of the rises' mean size). 40% of those layers were of O, CO, Cl or F, and 75% on pure metals. A full layer can jam, since a step's products need their whole size in it, which can give a false lack of growth. Growth can be very sensitive to those sizes: making one residue 7% smaller cut one cycle's a hundredfold, and giving fragments that differ only in H their own sizes, in place of one, moved some onsets by over 200 K, in several functionals alike. The model also assumes that H crowds only H, that bare metal atoms crowd only each other, that a co-reactant's own O, N, halogen, Si, B, Al or Zn species crowd only each other (but for O beside a halide or oxide precursor), and that all the rest crowd each other. In DFT's layers those groups do crowd each other. The assumption stands in for a real layer's defects and for reactions on top of it, so the groups' amounts can add up to more than a real face holds. One further run has a single group."}, "checks_against_measurements": ["This model missed our pass mark against published processes (70% of each outcome right, and temperatures within 50 K, better than guessing their median and 75% in order). So did an earlier version, whose cases guided its changes. It ran at its own doses, on flat faces, and is fitted to no case, but wasn't built blind to any. Growth counted, self-limited or not, at any temperature that the paper tried, unless one foreign solid stayed favoured. The figures are rev-vdW-DF2's. Its new cases are too few for a pass. Of 6 processes that grew the metal, it grew it in 3, but all of those are just old cases with one more dose. In 6 that grew an oxide or a nitride, it grew no metal, but nothing else either. For 7 precursors, its temperatures of decomposition were a mean 219 K from the published ones (42% of the absolute temperature; +162 K with its sign), or 120 K (23%; +40 K) if their carbon can become graphite, against 85 K for guessing their median. Many of the published ones are only upper bounds, and one is disputed. On the old cases, which are no test of the changes, it grew the metal in 19 of the 24 that did (RPBE in 4, and rev-vdW-DF2 in 2 if every adsorbate crowds every other), and wrongly in 3 of the 11 that didn't. It was off by 78 K (16%; +58 K) in 18 lowest reported temperatures of growth, against 47 K for guessing, and by 267 K (50%; +255 K) in 8 of decomposition, or 126 K (24%; +37 K) with graphite, against 86 K. Temperatures outside 50 to 650 °C count as those ends, and without graphite 9 of the 15 precursors didn't decompose below 650 °C. Most of the processes that grew the metal burn the ligands of Ru, Rh or Ir, and none confirms the model's growth from a chloride, or of a silicide or an aluminide.", "The model also missed our pass mark on published processes for Co, Cu, Ni, Pt, W and four nitrides, with no silicide or aluminide among them. They were listed beforehand, but the model was then changed after runs on closely related cycles, and a few weren't calculated. In rev-vdW-DF2 it grew the metal in 13 of 15 that did (7 if every adsorbate crowds every other, and 4 in RPBE), though two of those were only a Cu precursor's own decomposition. The count stayed at 13 until more of nitrogen's steps were added, which made it 14, but that came after these results had been seen, so the gain is no test. It grew the metal in just 2 of 12 more that had been set aside as poorer tests. It grew a conducting nitride in 2 of 10 that did, and only from 450 °C. Of 28 that gave an oxide, another nitride or nothing, it wrongly grew the conductor in 11 (4 with that crowding), and nothing in 14. With O₂ or O₃ as the only co-reactant, all 12 processes of Co, Cu, Ni and W really gave oxides, but it gave the metal in 7. It was off by a mean 122 K (23% of the absolute temperature; +89 K with its sign) in 11 lowest reported temperatures of growth, most of all on the nitrides, against 79 K for guessing their median. In 11 temperatures of decomposition, many only bounds and none on Cu or Ni, it was off by 264 K (51%; +264 K), or 135 K (26%; +84 K) with graphite, against 66 K. Those figures count as 650 °C the 2 that didn't grow below that, and the 7 that didn't decompose (1 with graphite).", "Against the tabulated enthalpies of 26 whole reactions of 12 precursors (halides, carbonyls and RuO₄), for each molecule of precursor, the mean absolute error was 1.57 eV (47% of the mean size) in rev-vdW-DF2, 1.59 (47%) in r²SCAN+rVV10, 1.94 (57%) in optB88-vdW and 1.76 (52%) in RPBE. Every one was too far uphill in every method, so the methods' spread doesn't show this error. VASP repeated three of them in all but RPBE, and was a further 0.05 to 0.36 eV uphill (2% to 13% of the error). In rev-vdW-DF2, 93 differences between them of over 0.3 eV (5.1 on average) were 15% off, and 95% had the right sign. So rev-vdW-DF2 missed our pass mark (0.5 eV and 15%). For 3 that burn two precursors' ligands, the mean absolute error was 5.53 eV (8.9% of the mean size) in rev-vdW-DF2, 4.46 (7.1%) in r²SCAN+rVV10, 5.67 (9.1%) in optB88-vdW and 4.88 (7.8%) in RPBE. So rev-vdW-DF2 missed our pass mark (the same).", "Against 15 barriers of small molecules on Ru, Rh, Ir and NiAl, derived from measurements (three are those of functionals that match molecular beams, one of them RPBE), the mean absolute error was 0.41 eV (46% of the mean size) in rev-vdW-DF2, 0.50 (55%) in r²SCAN+rVV10, 0.35 (39%) in optB88-vdW and 0.16 (18%) in RPBE. On average rev-vdW-DF2 put the 7 from the gas 0.56 eV (77%) too low, the 5 splittings on the surface 0.29 eV (31%) too low and the 3 recombinations 0.28 eV (22%) too high. In rev-vdW-DF2, 29 differences between them of over 0.2 eV (0.87 on average) were 58% off, and 86% had the right sign. So rev-vdW-DF2 missed our pass mark (0.2 eV and 25%, with differences under 50% off and 85% right in sign). RPBE met it. Trends between faces are barely tested. No measured case had a halogen, a precursor or a large ligand, or was on Mo or a silicide.", "Against 9 binding energies of H, O and small molecules on Ru, Rh and Ir, derived from measurements, the mean absolute error was 0.33 eV (29% of the mean size) in rev-vdW-DF2, 0.49 (43%) in r²SCAN+rVV10, 0.33 (29%) in optB88-vdW and 0.29 (25%) in RPBE. In rev-vdW-DF2, all of them were too strong. RPBE's error is mostly that of NH₃ and two alkanes, which it binds too weakly or not at all. In rev-vdW-DF2, 7 differences between them of over 0.2 eV (0.61 on average) were 25% off, and 100% had the right sign. So rev-vdW-DF2 missed our pass mark (0.2 eV and 25%, with differences under 50% off and 85% right in sign). Trends between faces are barely tested. No measured case had a halogen, a precursor or a large ligand, or was on Mo or a compound."], "this_network": {"fragments": 48, "steps": {"with a saddle": 64, "with an estimated top": 2, "dropped, since a fragment of theirs falls apart by itself": 2}, "layers": 9}, "how_steps_are_given": "Each functional's list is the reaction energy and the barrier (electronic, in eV), and log10 of the rate constant per second at 200, 300 and 400 °C. All are for the bare face, and count from reactants that lie apart, so crowding changes them. A rate is the constant times each reactant's coverage, and a landing's is for one site at its dose's pressure. The bonds and the prefactor are rev-vdW-DF2's, and the prefactor goes with the electronic barrier at 300 °C. The lists of fastest steps rank only scissions, chosen transfers and desorption, and not additions or most other reverse steps, which may be faster.", "cycle": {"simulation": "rev-vdW-DF2's at 450 °C", "outcome": "self-limited growth", "its last cycle's balance for each Zr atom, to two figures, without traces but with side reactions, which an endless supply of gas can make huge": "3.2 ZrF4(g) + 910 SiH2Cl2(g) → 0.92 ZrSi2(s) + 0.078 ZrSi(s) + 2.2 ZrCl4(g) + 910 SiCl2(g) + 6.4 SiF2(g) + 910 H2(g) + 7.8 HCl(g)", "route": "One closed route along that cycle's net flows, for one unit of ZrSi2. Others run beside it, so its net reaction needn't be the balance.", "net": {"reaction": "ZrF4(g) + 4 SiH2Cl2(g) → ZrSi2(s) + 2 SiF2(g) + 8 HCl(g)", "electronic energy, and free energy at 200, 300 and 400 °C with each gas at 1 bar, in eV": {"rev-vdW-DF2": [8.12, 4.89, 4.26, 3.62], "r²SCAN+rVV10": [9.12, 5.89, 5.26, 4.63], "optB88-vdW": [8.77, 5.54, 4.91, 4.28], "RPBE": [8.5, 5.26, 4.63, 4.0]}, "agreement": "The functionals agree on the sign at 300 °C, where they differ by up to 1.00 eV, or 21% of its mean size."}, "doses": [{"dose": "ZrF4", "sum": "ZrF4(g) + 3 Si* → ZrSi(s) + 2 SiF2(g)", "steps": [{"step": "ZrF4(g) → ZrF4*", "rev-vdW-DF2": [-1.19, 0.0, 3.8, 3.8, 3.7], "r²SCAN+rVV10": [-1.5, 0.0, 3.5, 3.7, 3.7], "optB88-vdW": [-1.26, 0.0, 3.8, 3.8, 3.7], "RPBE": [0.11, 0.11, -2.5, -2.0, -1.7]}, {"step": "ZrF4* + Si* → ZrF3* + SiF*", "times": "2", "note": "Its top is the highest of several saddles.", "rev-vdW-DF2": [-0.22, 0.71, 6.6, 7.9, 8.9], "r²SCAN+rVV10": [-0.24, 0.77, 5.9, 7.4, 8.4], "optB88-vdW": [-0.09, 0.69, 6.9, 8.1, 9.0], "RPBE": [-0.49, 0.35, 10.5, 11.1, 11.6], "bonds_at_the_saddle": "Zr–F 2.08 Å, F–Si 1.99 Å", "log10_prefactor": 14.2}, {"step": "ZrF3* → ZrF2* + F*", "rev-vdW-DF2": [0.29, 0.96, 2.8, 4.6, 5.8], "r²SCAN+rVV10": [0.25, 1.03, 2.0, 3.9, 5.2], "optB88-vdW": [0.35, 0.97, 2.7, 4.5, 5.7], "RPBE": [0.26, 0.88, 3.6, 5.3, 6.4], "bonds_at_the_saddle": "Zr–F 2.28 Å", "log10_prefactor": 13.0}, {"step": "ZrF2* → ZrF* + F*", "rev-vdW-DF2": [0.24, 0.83, 4.0, 5.5, 6.6], "r²SCAN+rVV10": [0.23, 0.89, 3.3, 5.0, 6.1], "optB88-vdW": [0.26, 0.82, 4.1, 5.6, 6.6], "RPBE": [0.22, 0.68, 5.6, 6.8, 7.7], "bonds_at_the_saddle": "Zr–F 2.66 Å", "log10_prefactor": 12.8}, {"step": "ZrF* → Zr* + F*", "rev-vdW-DF2": [0.88, 1.68, -5.7, -2.5, -0.4], "r²SCAN+rVV10": [0.84, 1.74, -6.3, -3.1, -0.8], "optB88-vdW": [0.91, 1.68, -5.7, -2.6, -0.4], "RPBE": [1.07, 1.78, -6.7, -3.4, -1.1], "bonds_at_the_saddle": "Zr–F 2.95 Å", "log10_prefactor": 12.3}, {"step": "ZrF3* + F* → ZrF4*", "note": "Its top isn't a converged saddle, but is held where a learned potential's was.", "rev-vdW-DF2": [0.19, 0.68, 6.5, 7.7, 8.6], "r²SCAN+rVV10": [0.24, 0.75, 5.7, 7.1, 8.1], "optB88-vdW": [0.13, 0.62, 7.0, 8.2, 9.0], "RPBE": [0.32, 0.32, 9.3, 9.9, 10.4], "log10_prefactor": 13.7}, {"step": "SiF* + F* → SiF2*", "times": "2", "rev-vdW-DF2": [0.26, 0.86, 3.6, 5.2, 6.4], "r²SCAN+rVV10": [0.24, 1.02, 1.9, 3.8, 5.1], "optB88-vdW": [0.18, 0.82, 4.0, 5.6, 6.6], "RPBE": [0.15, 0.88, 3.4, 5.0, 6.2], "bonds_at_the_saddle": "Si–F 2.25 Å", "log10_prefactor": 12.8}, {"step": "SiF2* → SiF2(g)", "times": "2", "rev-vdW-DF2": [2.09, 2.09, -4.5, -0.8, 1.7], "r²SCAN+rVV10": [2.57, 2.57, -9.6, -5.0, -1.8], "optB88-vdW": [2.03, 2.03, -3.9, -0.3, 2.2], "RPBE": [1.71, 1.71, -0.5, 2.5, 4.5], "log10_prefactor": 17.5}, {"step": "Zr* → Zr(s)", "reaction_energy_eV": {"rev-vdW-DF2": 0.42, "r²SCAN+rVV10": 0.54, "optB88-vdW": 0.37, "RPBE": 0.44}}, {"step": "1/2 Zr(s) + Si* → 1/2 ZrSi2(s)", "times": "2", "reaction_energy_eV": {"rev-vdW-DF2": -0.78, "r²SCAN+rVV10": -0.8, "optB88-vdW": -0.73, "RPBE": -0.72}}, {"step": "ZrSi2(s) → ZrSi(s) + Si*", "reaction_energy_eV": {"rev-vdW-DF2": -0.1, "r²SCAN+rVV10": -0.19, "optB88-vdW": -0.13, "RPBE": -0.17}}]}, {"dose": "SiH2Cl2", "sum": "ZrSi(s) + 4 SiH2Cl2(g) → ZrSi2(s) + 8 HCl(g) + 3 Si*", "steps": [{"step": "SiH2Cl2(g) → SiH2Cl2*", "times": "4", "rev-vdW-DF2": [-0.47, 0.0, 4.9, 4.9, 4.8], "r²SCAN+rVV10": [-0.46, 0.0, 4.9, 4.9, 4.8], "optB88-vdW": [-0.5, 0.0, 4.9, 4.9, 4.8], "RPBE": [0.2, 0.2, -1.0, -0.4, 0.0]}, {"step": "SiH2Cl2* → SiHCl2* + H*", "times": "4", "rev-vdW-DF2": [-1.22, 0.1, 11.6, 11.8, 11.8], "r²SCAN+rVV10": [-1.39, 0.11, 11.5, 11.6, 11.7], "optB88-vdW": [-1.15, 0.14, 11.2, 11.4, 11.5], "RPBE": [-1.04, 0.16, 11.0, 11.3, 11.4], "bonds_at_the_saddle": "Si–H 1.63 Å", "log10_prefactor": 12.6}, {"step": "SiHCl2* → SiCl2* + H*", "times": "4", "rev-vdW-DF2": [-0.36, 0.43, 9.0, 9.7, 10.1], "r²SCAN+rVV10": [-0.45, 0.49, 8.3, 9.1, 9.7], "optB88-vdW": [-0.3, 0.53, 7.9, 8.8, 9.4], "RPBE": [-0.37, 0.58, 7.3, 8.3, 9.0], "bonds_at_the_saddle": "Si–H 2.02 Å", "log10_prefactor": 13.4}, {"step": "SiCl2* → SiCl* + Cl*", "times": "4", "rev-vdW-DF2": [-0.87, 0.21, 10.0, 10.4, 10.7], "r²SCAN+rVV10": [-0.89, 0.34, 8.7, 9.3, 9.8], "optB88-vdW": [-0.77, 0.26, 9.5, 10.0, 10.3], "RPBE": [-0.78, 0.3, 9.1, 9.6, 10.0], "bonds_at_the_saddle": "Si–Cl 2.30 Å", "log10_prefactor": 12.3}, {"step": "SiCl* → Cl* + Si*", "times": "4", "rev-vdW-DF2": [-0.39, 0.64, 5.8, 7.0, 7.8], "r²SCAN+rVV10": [-0.43, 0.83, 3.8, 5.3, 6.4], "optB88-vdW": [-0.43, 0.59, 6.3, 7.4, 8.2], "RPBE": [-0.15, 0.93, 2.7, 4.4, 5.6], "bonds_at_the_saddle": "Si–Cl 2.58 Å", "log10_prefactor": 12.6}, {"step": "ZrSi(s) + Si* → ZrSi2(s)", "reaction_energy_eV": {"rev-vdW-DF2": 0.1, "r²SCAN+rVV10": 0.19, "optB88-vdW": 0.13, "RPBE": 0.17}}, {"step": "Cl* + H* → HCl*", "times": "8", "rev-vdW-DF2": [2.0, 2.05, -7.4, -3.5, -0.8], "r²SCAN+rVV10": [2.19, 2.24, -9.5, -5.3, -2.3], "optB88-vdW": [1.99, 2.03, -7.3, -3.4, -0.7], "RPBE": [1.85, 1.85, -5.8, -2.2, 0.3], "bonds_at_the_saddle": "Cl–H 1.30 Å", "log10_prefactor": 14.5}, {"step": "HCl* → HCl(g)", "times": "8", "rev-vdW-DF2": [0.23, 0.23, 12.6, 12.9, 13.1], "r²SCAN+rVV10": [0.24, 0.24, 12.5, 12.8, 13.0], "optB88-vdW": [0.25, 0.25, 12.5, 12.8, 13.0], "RPBE": [-0.18, 0.0, 13.0, 13.1, 13.1], "log10_prefactor": 15.0}]}]}, "competing_reactions": {"fastest_steps_of_each_reactant_and_ligand": {"ZrF4*": [{"step": "ZrF4* → ZrF3* + F*", "note": "Its top isn't a converged saddle, but is held where a learned potential's was.", "rev-vdW-DF2": [-0.19, 0.49, 8.8, 9.7, 10.3], "r²SCAN+rVV10": [-0.24, 0.51, 8.5, 9.5, 10.2], "optB88-vdW": [-0.13, 0.49, 8.7, 9.7, 10.3], "RPBE": [-0.32, 0.0, 13.0, 13.1, 13.1], "log10_prefactor": 14.0}, {"step": "ZrF4* + Si* → ZrF3* + SiF*", "values": "as above"}, {"step": "ZrF4* → ZrF4(g)", "rev-vdW-DF2": [1.19, 1.19, 5.4, 7.4, 8.8], "r²SCAN+rVV10": [1.5, 1.5, 2.1, 4.7, 6.5], "optB88-vdW": [1.26, 1.26, 4.7, 6.9, 8.4], "RPBE": [-0.11, 0.0, 13.0, 13.1, 13.1], "log10_prefactor": 17.9}], "SiH2Cl2*": [{"step": "SiH2Cl2* → SiH2Cl2(g)", "rev-vdW-DF2": [0.47, 0.47, 11.8, 12.5, 12.9], "r²SCAN+rVV10": [0.46, 0.46, 11.8, 12.5, 13.0], "optB88-vdW": [0.5, 0.5, 11.4, 12.1, 12.7], "RPBE": [-0.2, 0.0, 13.0, 13.1, 13.1], "log10_prefactor": 16.6}, {"step": "SiH2Cl2* → SiHCl2* + H*", "values": "as above"}, {"step": "SiH2Cl2* → SiH2Cl* + Cl*", "note": "Its top is the highest of several saddles.", "rev-vdW-DF2": [-1.54, 0.2, 10.3, 10.6, 10.9], "r²SCAN+rVV10": [-1.68, 0.22, 10.1, 10.5, 10.7], "optB88-vdW": [-1.47, 0.24, 9.9, 10.3, 10.6], "RPBE": [-1.26, 0.29, 9.4, 9.9, 10.2], "bonds_at_the_saddle": "Si–Cl 2.07 Å", "log10_prefactor": 12.4}]}, "the_precursor_alone": {"about": "One dose and purge of the precursor on the clean face at 400 °C, in rev-vdW-DF2's simulation.", "gases_given_off_less_taken_up_per_nm2": {"SiF2(g)": 0.015, "ZrF4(g)": -0.012}, "left_on_each_nm2": {"Si*": 4.9}, "one_of_its_routes": "2 ZrSi2(s) + ZrF4(g) → 3 ZrSi(s) + SiF2(g) + 2 F*", "steps": [{"step": "ZrF4(g) → ZrF4*", "values": "as above"}, {"step": "ZrF4* + Si* → ZrF3* + SiF*", "values": "as above"}, {"step": "ZrF3* → ZrF2* + F*", "values": "as above"}, {"step": "ZrF2* → ZrF* + F*", "values": "as above"}, {"step": "ZrF* → Zr* + F*", "values": "as above"}, {"step": "SiF* + F* → SiF2*", "values": "as above"}, {"step": "SiF2* → SiF2(g)", "values": "as above"}, {"step": "Zr* → Zr(s)", "values": "as above"}, {"step": "ZrSi2(s) → ZrSi(s) + Si*", "times": "3", "values": "as above"}, {"step": "1/2 Zr(s) + Si* → 1/2 ZrSi2(s)", "times": "2", "values": "as above"}]}, "by_thermodynamics": {"about": "Each reactant's most favourable overall reaction by itself or with the film, whatever its rate, among the calculated solids and this network's gases, by rev-vdW-DF2's free energy at 300 °C.", "ZrF4": {"reaction": "ZrF4(g) → ZrF4(s)", "electronic energy, and free energy at 200, 300 and 400 °C with each gas at 1 bar, in eV": {"rev-vdW-DF2": [-1.95, -0.85, -0.63, -0.42], "r²SCAN+rVV10": [-2.63, -1.52, -1.31, -1.09], "optB88-vdW": [-2.24, -1.14, -0.93, -0.71], "RPBE": [-0.47, 0.64, 0.85, 1.06]}, "agreement": "The functionals disagree on the sign at 300 °C, where they differ by up to 2.16 eV, or 232% of its mean size."}, "SiH2Cl2": {"reaction": "1/2 ZrSi2(s) + SiH2Cl2(g) → 2 Si(s) + 1/2 ZrCl4(g) + H2(g)", "electronic energy, and free energy at 200, 300 and 400 °C with each gas at 1 bar, in eV": {"rev-vdW-DF2": [-0.41, -0.66, -0.7, -0.75], "r²SCAN+rVV10": [-0.39, -0.64, -0.68, -0.73], "optB88-vdW": [-0.57, -0.82, -0.86, -0.91], "RPBE": [-0.38, -0.63, -0.67, -0.72]}, "agreement": "The functionals agree on the sign at 300 °C, where they differ by up to 0.19 eV, or 26% of its mean size."}}, "decomposition_in_the_gas": {"method": "Single points in Gaussian bases in our DFT code, on PBE0-D3(BJ) structures, for the single steps that a search with the learned potential OrbMol-v2 found likeliest. Saddles have transition-state theory's rates, and bonds that break without one a ceiling, from rejoining at every collision. The rates are for 10 Pa of the vapour in 100 Pa of N2, and are forward ones alone, so less is lost where the products rejoin. Surfaces, chains and routes of several steps aren't counted, and can be far faster. Against 5 measured rates of silanes' and aluminium alkyls' eliminations at high pressure, the rates were off by a mean factor of 18.1 in ωB97M-V, 19.8 in PBE0-D3(BJ) and 86.0 in r²SCAN-D4. As free-energy barriers, in ωB97M-V, 8 differences between them of over 0.2 eV (0.68 on average) were 29% off, and 100% had the right sign. So ωB97M-V missed our pass mark (tenfold, with differences under 50% off and 85% right in sign). No transition metal's rate was checked, nor the slowing at low pressure. These rates aren't in the simulation.", "ZrF4": {"fastest_at_400_°C": "ZrF4 → ZrF3 + F", "log10 of a ceiling on the calculated channels' forward rate per second at 200, 300 and 400 °C": {"ωB97M-V": [-54.4, -41.9, -33.3], "PBE0-D3(BJ)": [-52.9, -40.7, -32.3], "r²SCAN-D4": [-54.2, -41.8, -33.2], "ωB97M(2)": [-54.0, -41.6, -33.0], "CCSD(T)": [-54.4, -41.8, -33.2]}, "notes_on_the_results": {"doubts": ["The splitting of Zr2F8 isn't counted as decomposition. In ωB97M-V, 6.75% of the formula units in 10 Pa are single ZrF4 at 100 °C, and 100% at 400 °C. The total lacks their reactions with each other, and the oligomers' own channels."]}}, "SiH2Cl2": {"fastest_at_400_°C": "SiH2Cl2 → SiHCl + HCl", "log10 of the calculated channels' forward rate per second at 200, 300 and 400 °C": {"ωB97M-V": [-18.9, -13.3, -9.4], "PBE0-D3(BJ)": [-17.4, -12.1, -8.4], "r²SCAN-D4": [-18.2, -12.7, -8.9], "ωB97M(2)": [-19.7, -14.0, -10.0], "CCSD(T)": [-19.3, -13.6, -9.7]}}}}, "simulated_growth": {"about": "Simulated every 25 °C. Growth is the metal's atoms a nm² in the last cycle, and counts from 0.15. It's unlimited, as in chemical vapour deposition, if it's over 30 or if a dose of the precursor by itself still deposits over a quarter as much after 200 to 1,900 s of it, on the shared steps, which lack any traps or routes that this cycle's add. That deposit may then still be changing, by tenfold or more. What one reactant deposits otherwise is named at about that share, and etching is a net loss of the metal. Such rates assume an endless supply of gas. Self-limited growth needn't be saturated, since the cycle may clear the residues that stop a reactant by itself. A window is where growth is self-limited, the metal's share of the deposit is within 9 at.% of the film's, the precursor doesn't go on depositing with its residues, and no foreign solid is named. One is named only if it's favoured at the end of every dose (in unlimited growth, of the precursor's), among the elements and the incomplete set of compounds, nearly all binary, that were calculated. The face also has to hold over one atom a nm² of each of its foreign elements, even if only in whole ligands, so a solid may be favoured within a window too. Of several, the one that gains most for each of its atoms is named, though another may be more stable. All four functionals put every checked deposition from a halide, a carbonyl or RuO4 too far uphill, by about half of its enthalpy's mean size, so a lack of growth, or etching, may be false even where they agree.", "doubt": "In rev-vdW-DF2 ZrF4's dose is over 10,000 times its vapour pressure at 50 to 225 °C, so it would probably just condense there. The model doesn't let it, so any growth there may be false.", "rev-vdW-DF2": {"outcomes": {"50 to 200 °C": "no growth of ZrSi2, with solid ZrCl3 favoured", "225 to 425 °C": "no growth of ZrSi2", "450 to 475 °C": "self-limited growth", "500 °C": "self-limited growth; a dose converts or removes nearly all of the main solid within reach, so the amounts may depend on that assumed depth", "525 to 650 °C": "no growth of ZrSi2; a dose converts or removes nearly all of the main solid within reach, so the amounts may depend on that assumed depth"}, "°C": [100, 150, 200, 250, 300, 350, 400], "Zr in a cycle": [0, 0, 0, 0, 0.0056, 0.018, 0.046], "Si in a cycle": [0, 0, 0, 0, 0.011, 0.035, 0.09], "Zr from the precursor alone": [0, 0, 0, 0, 0, 0.0075, 0.005], "at_400_°C_where_the_cycles_give_no_growth": {"left_on_each_nm2": {"Si*": 6.1, "Cl*": 0.25}, "most_limiting_step": "Cl* + H* → HCl*, in the dose and purge of SiH2Cl2. Its barrier on the bare face is 2.05 eV. Made ten times faster both ways, it raises the growth a few cycles later from 0.046 to 0.16, the most of 18 tried that pile up no residue. Over the last 20 of 200 more cycles the mean growth is 0.16 with that haste, and 0.046 without."}}, "r²SCAN+rVV10": {"°C": [100, 150, 200, 250, 300, 350, 400], "Zr in a cycle": [0, 0, 0, 0, 0.021, 0.1, 0.21], "Si in a cycle": [0, 0, 0, 0, 0.043, 0.11, 0.32], "Zr from the precursor alone": [0, 0, 0, 0, 0.0054, 0, 0], "earlier_cycles_that_did_grow_where_the_last_doesn't,_if_ten_or_more": {"350 °C": 23}, "at_350_°C_where_the_cycles_give_no_growth": {"left_on_each_nm2": {"Cl*": 3.6, "ZrF*": 0.47, "Si*": 0.22}, "most_limiting_step": "SiH2Cl2* → SiHCl2* + H*, in the dose and purge of SiH2Cl2. Its barrier on the bare face is 0.11 eV. Made ten times faster both ways, it raises the growth a few cycles later from 0.1 to 0.23, the most of 22 tried that pile up no residue. Over the last 20 of 200 more cycles the mean growth is 0.25 with that haste, and 0.1 without."}}, "optB88-vdW": {"outcomes": {"50 to 275 °C": "no growth of ZrSi2, with solid ZrCl3 favoured", "300 to 450 °C": "no growth of ZrSi2", "475 to 650 °C": "no growth of ZrSi2; a dose converts or removes nearly all of the main solid within reach, so the amounts may depend on that assumed depth"}, "°C": [100, 150, 200, 250, 300, 350, 400], "Zr in a cycle": [0, 0, 0, 0, 0.0076, 0.025, 0.073], "Si in a cycle": [0, 0, 0, 0, 0.015, 0.048, 0.14], "Zr from the precursor alone": [0, 0, 0, 0, 0.0071, 0.025, 0.01], "at_400_°C_where_the_cycles_give_no_growth": {"left_on_each_nm2": {"Si*": 6.4, "Cl*": 0.1}, "most_limiting_step": "Cl* + H* → HCl*, in the dose and purge of SiH2Cl2. Its barrier on the bare face is 2.03 eV. Made ten times faster both ways, it raises the growth a few cycles later from 0.073 to 0.25, the most of 19 tried that pile up no residue. Over the last 20 of 200 more cycles the mean growth is 0.25 with that haste, and 0.073 without."}}, "RPBE": {"outcomes": {"50 to 650 °C": "no growth of ZrSi2"}, "°C": [100, 150, 200, 250, 300, 350, 400], "Zr in a cycle": [0, 0, 0, 0, 0, 0, 0], "Si in a cycle": [0, 0, 0, 0, 0, 0, 0], "Zr from the precursor alone": [0, 0, 0, 0, 0, 0, 0.0053], "at_400_°C_where_the_cycles_give_no_growth": {"left_on_each_nm2": {"Si*": 6.5}, "most_limiting_step": "SiH2Cl2* → SiHCl2* + H*, in the dose and purge of SiH2Cl2. Its barrier on the bare face is 0.16 eV. Made ten times faster both ways, it raises the growth a few cycles later from 0.00031 to 0.0021, the most of 24 tried that pile up no residue. Over the last 20 of 200 more cycles the mean growth is 0.0023 with that haste, and 0.00031 without."}}, "rev-vdW-DF2, if every adsorbate crowds every other": {"50 to 525 °C": "no growth of ZrSi2", "550 to 650 °C": "no growth of ZrSi2; a dose converts or removes nearly all of the main solid within reach, so the amounts may depend on that assumed depth"}, "rev-vdW-DF2, if a metal atom can join or leave the film with one halogen, as at a kink": {"50 to 250 °C": "no growth of ZrSi2, with solid ZrCl3 favoured", "275 to 400 °C": "no growth of ZrSi2", "425 to 650 °C": "no growth of ZrSi2; a dose converts or removes nearly all of the main solid within reach, so the amounts may depend on that assumed depth"}}, "one_simulated_cycle": {"about": "Cycle 6 of rev-vdW-DF2's simulation at 450 °C, on each nm². Only the largest amounts are given.", "doses": [{"dose": "ZrF4", "gases_given_off_less_taken_up": {"SiF2(g)": 1.3, "ZrF4(g)": -0.64}, "left_after_its_purge": {"Si*": 6.6}, "change_in_solids": {"ZrSi(s)": 2.5, "ZrSi2(s)": -1.9}}, {"dose": "SiH2Cl2", "gases_given_off_less_taken_up": {"SiH2Cl2(g)": -180, "H2(g)": 180, "SiCl2(g)": 180, "HCl(g)": 1.6, "ZrCl4(g)": 0.44}, "left_after_its_purge": {"Si*": 6.6}, "change_in_solids": {"ZrSi(s)": -2.5, "ZrSi2(s)": 2.1}}]}, "simulated_window_up_to_400_°C": {"rev-vdW-DF2": "none", "r²SCAN+rVV10": "400 °C", "optB88-vdW": "none", "RPBE": "none", "agreement": "The functionals disagree on whether there is one.", "rev-vdW-DF2, if every adsorbate crowds every other": "none", "rev-vdW-DF2, if a metal atom can join or leave the film with one halogen, as at a kink": "none", "self-limited growth, without the window's other conditions": {"rev-vdW-DF2": "none", "r²SCAN+rVV10": "375 to 400 °C", "optB88-vdW": "none", "RPBE": "none"}}}